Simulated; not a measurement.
{"formula": "Zr18Co5Sn4", "space_group": "Pm", "property": "orbital make-up of the electronic states", "method": {"name": "r²SCAN, with Löwdin's projections of the states", "program": "our DFT code", "known_error": "In our tests on 61 crystals, our DFT code and VASP agreed within 0.05 eV on a centre and 1 point on a share nine times in ten, but another choice of orbitals often changes a share by 10 to 60% of itself, and typically moves a centre by 0.1 eV, or by 0.3 for an early metal's d and 0.7 for a metal's p."}, "notes": ["Our DFT code projects the states on free atoms' orbitals, made orthogonal by Löwdin's method, and our own script averages over energy, so counts and shares are approximate.", "A shell's centre is the mean energy of the middle 80% of its filled states, over all its element's atoms, and its marks are the means around their 10% and 90% points. Its count includes its share of the bonds, so a formally empty shell has one too.", "Energies are from the Fermi level, and states are counted down to −12 eV, or −17 for Zr 4d, Sn 5s and Sn 5p. A shell may have gaps between its marks, so its centre is a mean and needn't be a level. Weight in a distant band can pull a mark far out, and the centre too.", "Densities of states are of both spins, and are converged to about 5%, except beside narrow peaks and in dips. Those at the Fermi level are averaged over about 0.1 eV, so beside a steep edge they take in its tail.", "The rest of the states lies in shells that aren't named, such as most elements' outer s, or in no orbital, as between the atoms. Most metals' empty p shells aren't projected on, so their neighbours' counts and shares take in part of that weight.", "These states are calculated without spin–orbit coupling, which would split Sn 5p.", "The remaining notes are on the crystal's structure and ground state.", "r²SCAN puts the magnetic metals Cr, Fe and Co too low in energy beside many of their compounds, so one that has been made can seem unstable, most of all where that element is among its competing phases.", "r²SCAN can give a metal moments that are too large, or that the real one lacks, and can choose the wrong order."], "caution": "The crystal's structure or ground state is in some doubt; see the notes after the results.", "structure": {"cell": {"a": 7.961, "b": 3.389, "c": 21.011, "beta": 100.91}, "sites": [["Zr", "1a", 0, 0, 0], ["Zr", "1a", -0.0052, 0, 0.7814], ["Zr", "1a", 0.1576, 0, 0.2776], ["Zr", "1a", 0.2891, 0, 0.6655], ["Zr", "1a", 0.3326, 0, 0.4498], ["Zr", "1a", 0.4612, 0, 0.9294], ["Zr", "1a", 0.6217, 0, 0.3363], ["Zr", "1a", 0.6581, 0, 0.1327], ["Zr", "1a", 0.8279, 0, 0.6094], ["Zr", "1b", 0.0034, 0.5, 0.3859], ["Zr", "1b", 0.0203, 0.5, 0.1342], ["Zr", "1b", 0.0942, 0.5, 0.5439], ["Zr", "1b", 0.3406, 0.5, 0.0503], ["Zr", "1b", 0.3517, 0.5, 0.7963], ["Zr", "1b", 0.4222, 0.5, 0.2125], ["Zr", "1b", 0.6659, 0.5, 0.7156], ["Zr", "1b", 0.6888, 0.5, 0.4679], ["Zr", "1b", 0.7549, 0.5, 0.8767], ["Co", "1a", 0.2593, 0, 0.1327], ["Co", "1a", 0.5937, 0, 0.7966], ["Co", "1a", 0.9264, 0, 0.4662], ["Co", "1b", 0.0377, 0.5, 0.6852], ["Co", "1b", 0.3724, 0.5, 0.3544], ["Sn", "1b", 0.1423, 0.5, 0.9037], ["Sn", "1b", 0.4837, 0.5, 0.5752], ["Sn", "1b", 0.7067, 0.5, 0.0204], ["Sn", "1b", 0.8202, 0.5, 0.2478]], "relaxed_in": "r²SCAN", "starting_structure": "a calculated one from the Materials Project"}, "values": {"filled_shells": {"Zr 4d": {"electrons_per_atom": 3.1, "centre_eV": -1.68, "lower_mark_eV": -3.6, "upper_mark_eV": -0.3}, "Co 3d": {"electrons_per_atom": 7.8, "centre_eV": -2.17, "lower_mark_eV": -3.1, "upper_mark_eV": -1.0}, "Sn 5s": {"electrons_per_atom": 1.4, "centre_eV": -7.87, "lower_mark_eV": -9.0, "upper_mark_eV": -4.4}, "Sn 5p": {"electrons_per_atom": 3.0, "centre_eV": -2.74, "lower_mark_eV": -4.7, "upper_mark_eV": -1.0}}, "states_at_the_fermi_level_per_eV_per_atom": 0.97, "mean_states_per_eV_per_atom_in_ranges_from_the_fermi_level": {"−1.5 to 0 eV": 1.03, "−0.3 to 0 eV": 1.0, "0 to 0.3 eV": 0.92, "0 to 1.5 eV": 0.89}, "shares_at_the_fermi_level_percent": {"Zr 4d": 71, "Co 3d": 12, "Sn 5p": 3, "the rest": 13}, "states_at_the_fermi_level_per_eV_per_atom_of_its_element": {"Zr 4d": 1.03, "Co 3d": 0.65, "Sn 5s": 0.024, "Sn 5p": 0.21}}, "ground_state": {"method": "r²SCAN", "program": "our DFT code", "energy_above_hull_meV_per_atom": 36, "magnetic_order": "ferromagnetic", "kind_of_order_is_decided_in_this_method": false}, "notes_on_the_results": {"notes": ["Within 1.5 eV of the Fermi level the density of states, per eV and atom and averaged over about 0.1 eV, is highest (1.20) at −1.00 eV. Within 1.5 eV of the Fermi level it is lowest (0.77) at +1.00 eV.", "The remaining notes are on the crystal's structure and ground state.", "The magnetic order is undecided, since the lowest states are too close to rank with confidence."]}, "run_times": {"this_property": ["Our DFT code, r²SCAN single point with density of states (27 atoms, 165 k-points, 684-point k-mesh for the density of states, spin-polarised): 39 min on 16 vCPUs (Intel Xeon)."]}}